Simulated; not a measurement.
{"formula": "C28H22N4O2", "space_group": "P-1", "property": "electric field gradients and quadrupole couplings", "method": {"name": "r²SCAN+rVV10", "program": "dft", "known_error": "In our tests on 74 crystals, 83 quadrupole couplings of various elements lay typically 10% from the measured ones, and within 25% four times in five, though small ones can be far off."}, "notes": ["The gradients are for atoms at rest. Vzz is the tensor's principal value of largest size. A coupling is the size of eQVzz/h, for the isotope's tabulated quadrupole moment Q (Stone, IAEA, INDC(NDS)-0833, 2021). A site's number counts its element's sites in the structure's order.", "Our tests had no ²H, and no ¹⁴N in a molecule. Where water or a CH₃, NH₃ or NH₄ group turns, a measured coupling is an average, and can be far smaller.", "The remaining notes are on the crystal's structure and ground state.", "In a crystal of molecules, the gap in r²SCAN+rVV10 was typically 35 to 45% narrower than by G₀W₀ in our tests."], "caution": "Some of these results are doubtful; see the notes after them.", "structure": {"cell": {"a": 5.413, "b": 7.608, "c": 12.926, "alpha": 93.57, "beta": 94.08, "gamma": 89.73}, "sites": [["C", "2i", -0.0006, 0.2455, 0.041], ["C", "2i", 0.0231, 0.1248, 0.3612], ["C", "2i", 0.0271, 0.1801, 0.2524], ["C", "2i", 0.1759, 0.8783, 0.8138], ["C", "2i", 0.1896, 0.8461, 0.9183], ["C", "2i", 0.2021, 0.3035, 0.1061], ["C", "2i", 0.2176, 0.2714, 0.2111], ["C", "2i", 0.2457, 0.4224, 0.6805], ["C", "2i", 0.2584, 0.3845, 0.7845], ["C", "2i", 0.3586, 0.7716, 0.2373], ["C", "2i", 0.3695, 0.7323, 0.3411], ["C", "2i", 0.4334, 0.3661, 0.6179], ["C", "2i", 0.428, 0.4226, 0.51], ["C", "2i", 0.4566, 0.2883, 0.8257], ["H", "2i", 0.0111, 0.7297, 0.0409], ["H", "2i", 0.0907, 0.4973, 0.6484], ["H", "2i", 0.1137, 0.4326, 0.8327], ["H", "2i", 0.1603, 0.1479, 0.5121], ["H", "2i", 0.2042, 0.8479, 0.206], ["H", "2i", 0.2227, 0.7758, 0.3895], ["H", "2i", 0.3203, 0.9509, 0.7815], ["H", "2i", 0.3474, 0.8939, 0.9683], ["H", "2i", 0.3508, 0.3753, 0.0758], ["H", "2i", 0.3768, 0.3178, 0.2601], ["H", "2i", 0.4664, 0.2593, 0.907], ["O", "2i", 0.1111, -0.0016, 0.6201], ["N", "2i", 0.1651, 0.2058, 0.4422], ["N", "2i", 0.3002, 0.3501, 0.4302]], "relaxed_in": "r²SCAN+rVV10", "starting_structure": "a measured one from the Crystallography Open Database"}, "values": {"sites": {"C1": {"Vzz_1e21_V_per_m2": 3.26, "asymmetry": 0.15}, "C2": {"Vzz_1e21_V_per_m2": 3.29, "asymmetry": 0.63}, "C3": {"Vzz_1e21_V_per_m2": 2.06, "asymmetry": 0.87}, "C4": {"Vzz_1e21_V_per_m2": 3.53, "asymmetry": 0.15}, "C5": {"Vzz_1e21_V_per_m2": 2.83, "asymmetry": 0.22}, "C6": {"Vzz_1e21_V_per_m2": 2.9, "asymmetry": 0.13}, "C7": {"Vzz_1e21_V_per_m2": 3.53, "asymmetry": 0.24}, "C8": {"Vzz_1e21_V_per_m2": 2.89, "asymmetry": 0.11}, "C9": {"Vzz_1e21_V_per_m2": 3.02, "asymmetry": 0.1}, "C10": {"Vzz_1e21_V_per_m2": 2.96, "asymmetry": 0.11}, "C11": {"Vzz_1e21_V_per_m2": 2.95, "asymmetry": 0.1}, "C12": {"Vzz_1e21_V_per_m2": 2.11, "asymmetry": 0.7}, "C13": {"Vzz_1e21_V_per_m2": 1.93, "asymmetry": 0.34}, "C14": {"Vzz_1e21_V_per_m2": 2.82, "asymmetry": 0.24}, "H1": {"Vzz_1e21_V_per_m2": 2.89, "asymmetry": 0.06, "isotope": "2H", "quadrupole_coupling_size_MHz": 0.2, "highest_NQR_line_MHz": 0.153}, "H2": {"Vzz_1e21_V_per_m2": 2.83, "asymmetry": 0.06, "isotope": "2H", "quadrupole_coupling_size_MHz": 0.195, "highest_NQR_line_MHz": 0.15}, "H3": {"Vzz_1e21_V_per_m2": 2.88, "asymmetry": 0.06, "isotope": "2H", "quadrupole_coupling_size_MHz": 0.199, "highest_NQR_line_MHz": 0.152}, "H4": {"Vzz_1e21_V_per_m2": 2.78, "asymmetry": 0.19, "isotope": "2H", "quadrupole_coupling_size_MHz": 0.192, "highest_NQR_line_MHz": 0.153}, "H5": {"Vzz_1e21_V_per_m2": 2.86, "asymmetry": 0.06, "isotope": "2H", "quadrupole_coupling_size_MHz": 0.198, "highest_NQR_line_MHz": 0.151}, "H6": {"Vzz_1e21_V_per_m2": 2.86, "asymmetry": 0.06, "isotope": "2H", "quadrupole_coupling_size_MHz": 0.197, "highest_NQR_line_MHz": 0.151}, "H7": {"Vzz_1e21_V_per_m2": 2.84, "asymmetry": 0.05, "isotope": "2H", "quadrupole_coupling_size_MHz": 0.196, "highest_NQR_line_MHz": 0.149}, "H8": {"Vzz_1e21_V_per_m2": 2.92, "asymmetry": 0.06, "isotope": "2H", "quadrupole_coupling_size_MHz": 0.202, "highest_NQR_line_MHz": 0.155}, "H9": {"Vzz_1e21_V_per_m2": 2.89, "asymmetry": 0.06, "isotope": "2H", "quadrupole_coupling_size_MHz": 0.199, "highest_NQR_line_MHz": 0.153}, "H10": {"Vzz_1e21_V_per_m2": 2.87, "asymmetry": 0.05, "isotope": "2H", "quadrupole_coupling_size_MHz": 0.198, "highest_NQR_line_MHz": 0.151}, "H11": {"Vzz_1e21_V_per_m2": 2.91, "asymmetry": 0.07, "isotope": "2H", "quadrupole_coupling_size_MHz": 0.201, "highest_NQR_line_MHz": 0.154}, "O": {"Vzz_1e21_V_per_m2": -15.1, "asymmetry": 0.26, "isotope": "17O", "quadrupole_coupling_size_MHz": 9.36, "highest_NQR_line_MHz": 2.77}, "N1": {"Vzz_1e21_V_per_m2": -7.69, "asymmetry": 0.72, "Vzz_axis": "at 90° to the line to its nearest atom, an H", "isotope": "14N", "quadrupole_coupling_size_MHz": 3.8, "highest_NQR_line_MHz": 3.54}, "N2": {"Vzz_1e21_V_per_m2": -11.2, "asymmetry": 0.27, "Vzz_axis": "at 46° to its shortest bond (to C)", "isotope": "14N", "quadrupole_coupling_size_MHz": 5.53, "highest_NQR_line_MHz": 4.52}}}, "ground_state": {"method": "r²SCAN+rVV10", "program": "dft", "energy_above_hull_meV_per_atom": 229, "magnetic_order": "none"}, "notes_on_the_results": {"notes": ["By Löwdin's projections, N1's p orbital along the axis of Vzz holds 1.56 electrons, and the two across it 1.19 each on average; N2's p orbital along the axis of Vzz holds 1.58 electrons, and the two across it 1.09 each on average. These counts move charge from anions to cations, so they compare only between sites with like neighbours, and to about 0.03 electron. In our tests such counts followed large changes of a gradient, but not always those of about 10%.", "Where the asymmetry is near 1, Vzz's sign and axis say little."]}, "run_times": {"this_property": ["r²SCAN+rVV10 single point with electric field gradients (56 atoms, 80 k-points): 18 s on 16 vCPUs (AMD EPYC).", "r²SCAN+rVV10 single point (56 atoms, 80 k-points): 28 s on 16 vCPUs (AMD EPYC).", "Together these used 12 vCPU-minutes."]}}